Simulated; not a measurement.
{"formula": "ZrFe2Si2", "space_group": "I4/mmm", "property": "phonon-limited electrical resistivity", "method": {"name": "An attempt at harmonic phonons and their coupling to the electrons by linear response in r²SCAN, without spin–orbit coupling, and then at the Boltzmann equation, whose result our own script scales to the converged plasma energy", "program": "dft", "known_error": "In our tests it gave 0.35 to 1.6 times the measured resistivities of 37 compounds, and typically 0.85 times."}, "notes": ["The DFT code relaxed the crystal again in r²SCAN, where its volume is 5.0% smaller, its cell's proportions change by 20% and its atoms move by up to 0.23 Å. Linear response gave its harmonic phonons and their coupling to the electrons, on a mesh that stands for a supercell 12 Å wide. The electrons' smearing of 0.4 eV, with which the phonons were calculated, can hide a weak charge-density wave. For the sums over the Fermi surface, the phonons and their coupling were interpolated onto a much denser mesh.", "The remaining notes are on the crystal's structure and ground state.", "r²SCAN can give a metal moments that are too large, or that the real one lacks, and can choose the wrong order."], "caution": "The crystal's structure or ground state is in some doubt; see the notes after the results.", "structure": {"cell": {"a": 3.676, "c": 10.563}, "sites": [["Zr", "2a", 0, 0, 0], ["Fe", "4d", 0, 0.5, 0.25], ["Si", "4e", 0, 0, 0.3912]], "relaxed_in": "r²SCAN", "starting_structure": "a calculated one from the Materials Project"}, "values": {"resistivity_300K_microohm_cm": null}, "ground_state": {"method": "r²SCAN", "program": "dft", "energy_above_hull_meV_per_atom": 0, "magnetic_order": "antiferromagnetic"}, "notes_on_the_results": {"notes": ["No value is given. The ground state has moments, which a run in PBEsol didn't keep, and this calculation is of the crystal without them.", "r²SCAN relaxes it to a rather different crystal. The run's numbers follow all the same. They may be far off.", "By the Boltzmann equation, phonons give a perfect crystal 17.4 μΩ cm at 300 K, as the inverse of its mean conductivity. It is 23.2 in the plane of a and b, and 11.7 along c.", "Carriers, in r²SCAN: a plasma energy of 4.37 eV, 0.50 states per eV per atom at the Fermi level, and a root mean square speed of 0.45 × 10⁶ m/s. The plasma energy is a root mean square over directions. It is 3.78 in the plane of a and b, and 5.36 along c.", "Scattering: λ = 0.26, and λ_tr = 0.30 with each collision counted by how much it turns the current. Half of λ_tr comes from phonons under 17.0 meV. The lifetime, by Drude's formula, is 14.7 fs.", "In μΩ cm, the resistivity is 1207 λ_tr over the square of the plasma energy in eV, times 0.93 for how fully 300 K excites the phonons, and times 0.98 for the rest: the current favours the states that scatter least, and the bands change within kT of the Fermi level. With only the temperature and the phonons' excitation changed, as in Ziman's formula, it rises by 0.379% per K at 300 K, and falls to 2.41 μΩ cm at 77 K, where that formula errs high. Half of the resistivity at 77 K comes from phonons under 15.6 meV.", "The mean free path, weighted by the current, is 6.89 nm. A square wire 8 nm wide along c, the best of three directions at right angles, would have 20.5 μΩ cm, if its walls scatter every electron diffusely. Wires in other directions may differ: in our two tests on cubic metals, they gave up to 7% more in NiAl, and about twice as much in ReO₃.", "By Drude's formula, the resistivity is scaled from the plasma energy on the Fermi surface's mesh to the converged one. The mean free path isn't scaled, and its change with the mesh isn't given. With an eighth of the points on the mesh for the Fermi surface, the resistivity comes out 1% lower, and the wire's differs by 1%. The full mesh's density of states is within 3% of the converged one. The phonons' own mesh wasn't refined. The phonons were calculated directly at none of the wavevectors that would double the primitive cell, so an instability there could be missed.", "The remaining notes are on the crystal's structure and ground state.", "The crystal's relaxation moved far from the starting structure."]}, "run_times": {"this_property": ["r²SCAN single point, 2 runs (5 atoms): 5 s (147 k-points) and 13 s (1,600 k-points) on 4 vCPUs (Intel Xeon).", "r²SCAN relaxation, 2 runs (5 atoms): 13 s (576 k-points, 4 steps) and 15 s (512 k-points, 7 steps) on 4 vCPUs (Intel Xeon).", "r²SCAN DFPT electron–phonon coupling with its ground state, Boltzmann resistivity and Eliashberg equations (5 atoms, 9×9×9 k-mesh, 3×3×3 q-mesh, 22×22×22 fine k- and q-mesh): 22 min on 60 vCPUs (Intel Xeon).", "Together these used 22 vCPU-hours."]}}